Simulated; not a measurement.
{"step": "SiHOC(CH3)(CHC(CH3)(O))* → SiOC(CH3)(CHC(CH3)(O))* + H*", "face": "Ir(111)", "about": "Part of a network of reactions for the thermal atomic layer deposition of Ir on itself. The slab was cut from the crystal at rev-vdW-DF2's lattice (a = 3.859 Å), and is 11.1 Å thick, with its lowest 67% of atoms held. In rev-vdW-DF2's tests of this slab with Cl, CO and an adatom, a finer k-mesh than the energies' moved an energy of adsorption by up to 0.02 eV (1.0%), a wider cell (where the site was the same) by 0.05 eV (2.3%), and more held layers by 0.06 eV (2.9%), where the percentages are of those energies' mean size.", "method": "Plane-wave PAW DFT in our DFT code. rev-vdW-DF2 made the structures and vibrations, from starts that learned potentials proposed, and r²SCAN+rVV10, optB88-vdW and RPBE are single points on those structures. optB88-vdW is close kin to rev-vdW-DF2, so their agreement shows little, and RPBE has no dispersion, so it binds large fragments too weakly. A star marks what is adsorbed. Each fragment is alone in its cell on a clean face, where a film that grows is crowded and rough. Energies are electronic, with no zero-point energy unless they say so. The slab is Ir96, with its lowest 64 atoms held, in a cell of 1.03 nm² by 30 Å, with a dipole correction. Its k-mesh is 2×2 shifted for structures and 3×3 shifted for energies, which are extrapolated from a Gaussian smearing of 0.2 eV. Each energy had a search for lower electronic states. rev-vdW-DF2's also tested for a magnet, and the other methods have spin only where it found one. Wavenumbers are with the slab held still, so by the reduced mass the stretch of a bond to one of its atoms is too low, by up to about half where that atom is much the lighter. Reactants and products are each at their lowest found, and apart, from runs that aren't among those timed here. Atoms count as bonded within 1.22 times the sum of their covalent radii plus 0.1 Å, and hollows of different stacking aren't told apart.", "search": "The learned potential PET-MAD began 18 scans and 40 guesses with the bonds half made, and refined the lowest, which it also tried at 24 other places. Another learned potential climbed from 32 copies of the lowest tops. DFT tried 4 of the lowest paths, and a lower one may exist. Moves between sites and conformers are taken to be faster than the step. One calculator jumped between all these structures, which is the likely cause of any warning on its trajectory's energy.", "known_errors": ["Against 15 barriers of small molecules on Ru, Rh, Ir and NiAl, derived from measurements (three are those of functionals that match molecular beams, one of them RPBE), the mean absolute error was 0.41 eV (46% of the mean size) in rev-vdW-DF2, 0.50 (55%) in r²SCAN+rVV10, 0.35 (39%) in optB88-vdW and 0.16 (18%) in RPBE. On average rev-vdW-DF2 put the 7 from the gas 0.56 eV (77%) too low, the 5 splittings on the surface 0.29 eV (31%) too low and the 3 recombinations 0.28 eV (22%) too high. In rev-vdW-DF2, 29 differences between them of over 0.2 eV (0.87 on average) were 58% off, and 86% had the right sign. So rev-vdW-DF2 missed our pass mark (0.2 eV and 25%, with differences under 50% off and 85% right in sign). RPBE met it. Trends between faces are barely tested. No measured case had a halogen, a precursor or a large ligand, or was on Mo or a silicide.", "A random 162 steps were searched again on PET-MAD alone, about three times as hard and from another seed. In rev-vdW-DF2 its top was over 0.1 eV lower (about 14% of a typical barrier) in 24, and that much higher in 11. Only 10 of the lower ones were converged saddles that lead to the products, and those were at most 0.5 eV lower.", "As a test of the program alone, VASP made r²SCAN+rVV10 single points on the same structures for 1099 steps of smaller fragments without spin. Its barriers differed from our DFT code's by a mean 0.004 eV (0.6% of their mean size), and by at most 0.03."], "outcome": "The top is a saddle that was converged on DFT's forces, with a negative curvature along its mode. DFT relaxations from its two sides gave the structures before and after it. Those could stop at 0.05 eV/Å, so either may be a shelf and no true minimum.", "top_above_the_reactants_eV": {"rev-vdW-DF2": 0.37, "r²SCAN+rVV10": 0.32, "optB88-vdW": 0.42, "RPBE": 0.42, "range": "0.10 eV, 26% of their mean size (0.10 eV without RPBE)"}, "reaction_energy_eV": {"rev-vdW-DF2": 0.01, "r²SCAN+rVV10": -0.08, "optB88-vdW": 0.07, "RPBE": 0.11, "range": "0.19 eV, of values near zero (0.15 eV without RPBE)", "signs": "differ"}, "rates": {"about": "By transition-state theory, at kT/h over the highest in free energy of the top and the two sides, with no tunnelling, diffusion or count of equivalent paths. Where two fragments meet, a constant is per site, and is to be multiplied by both coverages. The adsorbate's atoms vibrate harmonically on a rigid slab, with imaginary modes and those under 50 cm⁻¹ raised to that, which understates the entropy of what is loosely bound.", "°C": [200, 300, 400], "forward": {"rev-vdW-DF2_zero_point_change_to_the_top_eV": -0.08, "rev-vdW-DF2_prefactor_over_the_top_at_300_°C_per_s": "7.1e+12", "log10_rate_constant_per_s": {"rev-vdW-DF2": [9.7, 10.3, 10.7], "r²SCAN+rVV10": [10.2, 10.7, 11.1], "optB88-vdW": [9.2, 9.9, 10.4], "RPBE": [9.2, 9.9, 10.4], "range": [1.0, 0.8, 0.7], "range_without_RPBE": [1.0, 0.8, 0.7]}}, "backward": {"rev-vdW-DF2_zero_point_change_to_the_top_eV": -0.03, "rev-vdW-DF2_prefactor_over_the_top_at_300_°C_per_s": "7.2e+12", "log10_rate_constant_per_s": {"rev-vdW-DF2": [9.3, 9.9, 10.4], "r²SCAN+rVV10": [8.9, 9.6, 10.1], "optB88-vdW": [9.4, 10.0, 10.5], "RPBE": [9.9, 10.4, 10.8], "range": [1.0, 0.8, 0.7], "range_without_RPBE": [0.5, 0.4, 0.4]}}}, "in_rev-vdW-DF2": {"apart": {"SiHOC(CH3)(CHC(CH3)(O))*": "O to 1 Ir; C to 1 Ir (×2); Si to 3 Ir", "SiOC(CH3)(CHC(CH3)(O))*": "O to 1 Ir; C to 1 Ir (×2); Si to 3 Ir", "H*": "H to 1 Ir"}, "along_the_path": {"before": {"eV_against_the_top_on_the_structures_mesh": -0.35, "parting_Si15–H16_Å": 1.49, "bonded": "O to 1 Ir; C to 1 Ir (×2); Si to 3 Ir"}, "top": {"eV_against_the_top_on_the_structures_mesh": 0.0, "parting_Si15–H16_Å": 1.6, "bonded": "O to 1 Ir; C to 1 Ir (×2); Si to 3 Ir"}, "after": {"eV_against_the_top_on_the_structures_mesh": -0.26, "parting_Si15–H16_Å": 2.72, "bonded": "O to 1 Ir; C to 1 Ir (×2); Si to 3 Ir; H to 1 Ir"}}, "at_the_top": {"bonds_to_the_slab_Å": {"O6–Ir(s)": [2.13], "C7–Ir(s)": [2.2], "C9–Ir(s)": [2.17], "Si15–Ir(s)": [2.29, 2.3, 2.6]}, "own_bonds_Å": {"C1–C5": 1.5, "C5–O6": 1.28, "C5–C7": 1.45, "C7–C9": 1.53, "C9–C10": 1.52, "C9–O14": 1.47, "O14–Si15": 1.66, "Si15–H16": 1.6}, "bader_charge_e": 0.69, "bader_charges_e": {"C1": 0.01, "C5": 0.77, "O6": -1.07, "C7": -0.09, "C9": 0.31, "C10": 0.04, "O14": -1.28, "Si15": 2.3}, "work_function_eV": {"clean": 5.75, "with_it": 4.74}, "d_band_centre_of_the_bonded_atoms_when_clean_eV": -2.13, "largest_move_of_a_slab_atom_Å": 0.16, "wavenumbers_cm-1": "487i 36 105 113 122 138 210 243 249 274 278 283 308 358 428 442 477 495 571 591 611 736 816 850 905 940 974 983 1026 1049 1113 1174 1317 1339 1347 1380 1415 1417 1423 1441 1601 2909 2933 3002 3005 3015 3045 3048", "structure_Å": "C1 0.00 0.00 3.53; H2 -0.76 0.78 3.40; H3 0.40 0.09 4.55; H4 -0.45 -0.99 3.41; C5 1.12 0.20 2.56; O6 1.72 -0.85 2.13; C7 1.57 1.53 2.22; H8 1.02 2.32 2.76; C9 3.08 1.79 2.26; C10 3.94 0.87 3.11; H11 3.60 0.93 4.16; H12 4.98 1.20 3.06; H13 3.89 -0.18 2.78; O14 3.28 3.12 2.87; Si15 3.52 4.27 1.71; H16 3.53 5.83 2.11; Ir(s) 2.17 -0.82 0.05; Ir(s) 0.80 1.57 0.16; Ir(s) 3.54 1.60 0.15; Ir(s) 3.53 6.32 0.10; Ir(s) 5.01 3.89 0.01; Ir(s) 2.05 3.95 -0.03"}}, "run_times": ["a search for a fragment's poses with the learned potential PET-MAD (112 atoms): 714 s on 16 vCPUs (AMD EPYC).", "a search for a step's saddles with the learned potential PET-MAD (112 atoms): 786 s on 16 vCPUs (AMD EPYC).", "rev-vdW-DF2 search for a saddle and its ends in our DFT code, with the learned potential PET-MAD choosing the steps, 2 runs (112 atoms): 750 to 1,186 s each on 16 vCPUs (AMD EPYC).", "rev-vdW-DF2 relaxation of a slab in our DFT code (96 atoms): 58 s on 16 vCPUs (AMD EPYC).", "rev-vdW-DF2 single point on a slab in our DFT code, with a search for lower electronic states, 3 runs (96 to 112 atoms): 37 to 611 s each on 16 vCPUs (AMD EPYC).", "r²SCAN+rVV10 single point on a slab in our DFT code, with a search for lower electronic states, 2 runs (96 to 112 atoms): 276 to 449 s each on 16 vCPUs (AMD EPYC).", "optB88-vdW single point on a slab in our DFT code, with a search for lower electronic states, 2 runs (96 to 112 atoms): 70 to 122 s each on 16 vCPUs (AMD EPYC).", "RPBE single point on a slab in our DFT code, with a search for lower electronic states, 2 runs (96 to 112 atoms): 52 to 104 s each on 16 vCPUs (AMD EPYC).", "searches for saddles and their ends with a learned potential, and not DFT (112 atoms): 31 s on one shared H100.", "rev-vdW-DF2 force constants of an adsorbate by finite differences in our DFT code, 3 runs (112 atoms): 960 to 1,223 s each on 16 vCPUs (AMD EPYC)."]}